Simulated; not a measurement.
{"material": "amorphous Tb₀.₈B₀.₂O₁.₅ on 4H-SiC", "family": "amorphous insulators on GaN and silicon carbide", "design": {"channel": "4H-SiC", "host": "Tb", "guest": "B", "share": 0.2, "nitrogen": 0}, "what": "one cell of amorphous Tb₀.₈B₀.₂O₁.₅", "formula": "Tb32B8O60", "method": "Quenched from the melt with the learned potential PET-MAD, which also gave the vibrations, and relaxed with its cell in r²SCAN (our DFT code). The gap with vibrations is from one snapshot, so its difference from the gap at rest is noisy. A gap is at Γ. It passes over one filled level for every 20 anions, and up to as many empty ones that are spread over fewer than ten atoms. The optical permittivity is from r²SCAN in VASP.", "check_against_measurements": {"summary": "Barriers for holes were compared with 18 photoemission values from three groups, mostly of simple oxides on GaN. A change of insulator within one group's values was 0.63 eV off, against 1.03 eV for predicting no change, but among the metal oxides alone it was hardly better than predicting no change. Barriers for electrons failed the same check (1.6 eV off, no better than no change), and oxynitrides, the interface's own dipole and the other properties are unchecked.", "properties": {"barrier for holes": {"bar": "missed, with an error in a change of 0.63 eV, where 0.5 was allowed and predicting no change gives 1.03", "least_change_taken_as_resolved": "0.65 eV"}}, "failed": {"barrier for electrons": "an error in a change of 1.63 eV, against a bar of 0.50 and 1.60 for predicting no change"}}, "known_limit": "Against 12 measured cases on GaN and SiC, ten of this method's conduction edges were within about 0.8 eV, as often high as low. MgO's was about 3 eV too low, and that of an oxide of Al and Ti 1.5 eV too high. So a change in the barrier for electrons between insulators was no better than predicting none. Where our DFT code holds a lanthanide's 4f shell in the core, it uses pslibrary's PAW files with an added f projector. That projector was set by agreement with VASP, so a repeat in VASP isn't wholly independent.", "caveats": ["The learned potential treated Tb as Y. DFT has Tb with its 4f shell in the core, so the edges leave out any 4f levels.", "By our own rule, a cell is partly crystallised if its cations' strongest Bragg peak is over half a perfect crystal's. Glassy ones have 0.15 to 0.4 of it, and some lie between.", "The hybrid's gaps of these glasses can miss those of real films by about 2 eV either way. Silica's is 9.9 eV against a measured 8.9 (Afanas'ev and Stesmans, 2000), and MgO's barriers on GaN are 2.3 eV for holes and 0.1 for electrons, against a measured 1.2 and 2.8 (Supardan and colleagues, 2019)."], "quench_ps": 14.4, "partly_crystallised": false, "density_g_cm3": 7.453, "optical_permittivity_zz": 3.731, "gap_ev": {"r2scan": 4.225, "hse06": 5.247, "dielectric_dependent_pbe0": 6.151, "dielectric_dependent_pbe0_with_vibrations": 5.74}, "cations": {"B": {"anions_around": 3.125, "median_bond_angstrom": 1.384}, "Tb": {"anions_around": 6.75, "median_bond_angstrom": 2.326}}, "largest_force_left_ev_angstrom": 0.026, "structure_from_learned_potential": {"lattice_angstrom": [[11.072, 0.0, 0.0], [0.0, 11.072, 0.0], [0.0, 0.0, 11.072]], "sites_fractional": [["B", 0.8478, 0.4951, 0.4243], ["Tb", 0.6961, 0.0095, 0.3299], ["B", 0.2204, 0.3628, 0.0302], ["Tb", 0.382, 0.0046, 0.8266], ["Tb", 0.1052, 0.5875, 0.1654], ["O", 0.1192, 0.0115, 0.2682], ["O", 0.9752, 0.839, 0.4163], ["Tb", 0.1267, 0.4809, 0.5484], ["O", 0.2928, 0.3479, 0.5258], ["O", 0.3763, 0.1704, 0.7349], ["O", 0.1692, 0.5053, 0.3504], ["O", 0.773, 0.8845, 0.6256], ["O", 0.075, 0.8399, 0.7655], ["Tb", 0.5256, 0.8169, 0.5742], ["O", 0.7463, 0.8588, 0.1847], ["O", 0.1503, 0.6609, 0.9851], ["O", 0.5082, 0.9738, 0.2685], ["O", 0.2795, 0.2569, 0.0007], ["Tb", 0.8274, 0.7311, 0.4984], ["O", 0.9429, 0.4605, 0.1538], ["Tb", 0.993, 0.0249, 0.829], ["O", 0.3465, 0.1519, 0.3335], ["B", 0.7677, 0.1527, 0.0485], ["O", 0.3868, 0.676, 0.2259], ["Tb", 0.5054, 0.7429, 0.872], ["O", 0.4399, 0.3827, 0.2791], ["Tb", 0.9251, 0.2776, 0.2577], ["Tb", 0.0381, 0.0683, 0.4558], ["O", 0.3609, 0.8158, 0.464], ["O", 0.823, 0.2584, 0.0801], ["O", 0.8845, 0.5641, 0.9331], ["O", 0.6156, 0.5775, 0.2026], ["O", 0.101, 0.2505, 0.1813], ["Tb", 0.1876, 0.2535, 0.7979], ["O", 0.641, 0.222, 0.7965], ["Tb", 0.4361, 0.4604, 0.6312], ["Tb", 0.9632, 0.8991, 0.2083], ["Tb", 0.5022, 0.1941, 0.1951], ["O", 0.8547, 0.7065, 0.7037], ["O", 0.0306, 0.1995, 0.915], ["Tb", 0.5992, 0.4552, 0.3633], ["O", 0.3366, 0.3957, 0.7946], ["O", 0.5936, 0.4259, 0.7799], ["O", 0.5817, 0.9361, 0.8232], ["O", 0.1962, 0.0508, 0.8574], ["Tb", 0.149, 0.094, 0.0666], ["Tb", 0.6945, 0.9254, 0.9953], ["Tb", 0.3834, 0.1559, 0.5352], ["O", 0.5879, 0.6751, 0.7055], ["O", 0.4651, 0.0785, 0.0079], ["Tb", 0.4692, 0.2838, 0.891], ["O", 0.0371, 0.2675, 0.4397], ["O", 0.1372, 0.7582, 0.2962], ["Tb", 0.7362, 0.5796, 0.8042], ["O", 0.6801, 0.6992, 0.9624], ["O", 0.1402, 0.4102, 0.9461], ["O", 0.793, 0.0911, 0.9434], ["O", 0.557, 0.3145, 0.5295], ["O", 0.221, 0.0137, 0.5252], ["Tb", 0.2101, 0.8288, 0.6292], ["Tb", 0.9041, 0.2961, 0.599], ["Tb", 0.3018, 0.9547, 0.3175], ["O", 0.0101, 0.9442, 0.0221], ["O", 0.6592, 0.812, 0.4196], ["O", 0.3121, 0.9714, 0.111], ["O", 0.6858, 0.0989, 0.1284], ["B", 0.8206, 0.8246, 0.7239], ["Tb", 0.7988, 0.6046, 0.1214], ["Tb", 0.2396, 0.3226, 0.3124], ["Tb", 0.5588, 0.776, 0.2383], ["O", 0.9161, 0.5173, 0.5249], ["O", 0.804, 0.5892, 0.3568], ["O", 0.3705, 0.8276, 0.7398], ["O", 0.2525, 0.4358, 0.1247], ["O", 0.9552, 0.1094, 0.646], ["O", 0.9536, 0.7176, 0.129], ["O", 0.8335, 0.8806, 0.8331], ["O", 0.4928, 0.5752, 0.4738], ["O", 0.8046, 0.381, 0.4025], ["Tb", 0.4461, 0.5112, 0.1158], ["B", 0.64, 0.2339, 0.481], ["B", 0.4268, 0.9721, 0.0664], ["Tb", 0.94, 0.3688, 0.9553], ["O", 0.5323, 0.0196, 0.5758], ["O", 0.495, 0.8672, 0.0483], ["O", 0.8, 0.3709, 0.7732], ["O", 0.6271, 0.2067, 0.3591], ["O", 0.7318, 0.1837, 0.5463], ["O", 0.5341, 0.3388, 0.0593], ["Tb", 0.316, 0.6378, 0.3978], ["B", 0.0763, 0.7629, 0.4025], ["O", 0.4109, 0.5885, 0.9364], ["B", 0.6804, 0.3357, 0.7796], ["Tb", 0.9932, 0.7509, 0.9268], ["Tb", 0.6852, 0.0536, 0.7002], ["Tb", 0.2435, 0.5621, 0.8466], ["O", 0.8844, 0.0717, 0.3166], ["O", 0.2706, 0.5905, 0.6427], ["O", 0.1138, 0.6997, 0.5011], ["O", 0.0599, 0.3747, 0.6995]]}, "structure_after_r2scan": {"lattice_angstrom": [[11.233, -0.004, 0.126], [-0.004, 11.337, 0.165], [0.126, 0.165, 10.732]], "sites_fractional": [["B", 0.8428, 0.4986, 0.4265], ["Tb", 0.6889, 0.0136, 0.3298], ["B", 0.222, 0.3554, 0.0342], ["Tb", 0.3745, 0.9904, 0.8675], ["Tb", 0.1043, 0.5885, 0.1697], ["O", 0.1117, 0.0009, 0.2705], ["O", 0.9662, 0.8148, 0.4234], ["Tb", 0.1195, 0.4863, 0.5579], ["O", 0.2796, 0.3245, 0.5474], ["O", 0.3846, 0.1518, 0.7478], ["O", 0.1791, 0.5042, 0.3624], ["O", 0.7744, 0.8888, 0.6212], ["O", 0.065, 0.8541, 0.7628], ["Tb", 0.5282, 0.8434, 0.5824], ["O", 0.74, 0.8757, 0.1767], ["O", 0.1401, 0.6572, 0.9767], ["O", 0.497, 0.9799, 0.2283], ["O", 0.2838, 0.2511, 0.0121], ["Tb", 0.8048, 0.7272, 0.5082], ["O", 0.9521, 0.4624, 0.1748], ["Tb", 0.9895, 0.0286, 0.834], ["O", 0.3443, 0.1491, 0.3326], ["B", 0.7768, 0.1712, 0.0412], ["O", 0.3907, 0.6746, 0.2243], ["Tb", 0.5213, 0.7463, 0.8712], ["O", 0.4357, 0.379, 0.2827], ["Tb", 0.9254, 0.2815, 0.2531], ["Tb", 0.0281, 0.0635, 0.459], ["O", 0.366, 0.8242, 0.4644], ["O", 0.8295, 0.2765, 0.0662], ["O", 0.8906, 0.5566, 0.9283], ["O", 0.6133, 0.5737, 0.2003], ["O", 0.1033, 0.2471, 0.1867], ["Tb", 0.1982, 0.2479, 0.7935], ["O", 0.645, 0.2257, 0.7887], ["Tb", 0.428, 0.4393, 0.626], ["Tb", 0.9511, 0.8899, 0.2122], ["Tb", 0.5002, 0.2048, 0.1942], ["O", 0.8589, 0.7202, 0.719], ["O", 0.0407, 0.1947, 0.9218], ["Tb", 0.5999, 0.4495, 0.3618], ["O", 0.3432, 0.3868, 0.8061], ["O", 0.5934, 0.4255, 0.7648], ["O", 0.5783, 0.9431, 0.8032], ["O", 0.1928, 0.0491, 0.8527], ["Tb", 0.1473, 0.0909, 0.0719], ["Tb", 0.6839, 0.9591, 0.9952], ["Tb", 0.3845, 0.148, 0.5407], ["O", 0.6144, 0.6944, 0.6918], ["O", 0.4932, 0.0804, 0.0166], ["Tb", 0.4758, 0.2705, 0.8912], ["O", 0.0341, 0.2586, 0.4392], ["O", 0.1321, 0.7501, 0.2983], ["Tb", 0.7385, 0.5762, 0.8003], ["O", 0.6799, 0.6741, 0.963], ["O", 0.1466, 0.4, 0.9436], ["O", 0.8016, 0.1103, 0.9337], ["O", 0.5417, 0.2983, 0.5274], ["O", 0.2161, 0.0138, 0.5244], ["Tb", 0.2112, 0.8421, 0.6353], ["Tb", 0.8987, 0.2958, 0.5906], ["Tb", 0.2949, 0.9579, 0.3175], ["O", 0.0075, 0.9408, 0.0246], ["O", 0.6497, 0.8178, 0.4128], ["O", 0.3204, 0.98, 0.099], ["O", 0.699, 0.1176, 0.1287], ["B", 0.818, 0.8348, 0.7279], ["Tb", 0.8032, 0.5842, 0.1192], ["Tb", 0.236, 0.3201, 0.3197], ["Tb", 0.5659, 0.7658, 0.2298], ["O", 0.914, 0.5231, 0.5254], ["O", 0.7849, 0.5874, 0.3632], ["O", 0.3715, 0.8313, 0.7457], ["O", 0.252, 0.4348, 0.1236], ["O", 0.9284, 0.1079, 0.647], ["O", 0.9425, 0.7111, 0.1311], ["O", 0.8222, 0.8943, 0.837], ["O", 0.4897, 0.5614, 0.4719], ["O", 0.8094, 0.3846, 0.405], ["Tb", 0.445, 0.5111, 0.1142], ["B", 0.6325, 0.2304, 0.4771], ["B", 0.4496, 0.9761, 0.1], ["Tb", 0.9512, 0.3661, 0.9183], ["O", 0.557, 0.0344, 0.5359], ["O", 0.499, 0.8667, 0.0426], ["O", 0.7977, 0.3744, 0.7647], ["O", 0.6301, 0.2139, 0.3496], ["O", 0.7304, 0.1978, 0.5408], ["O", 0.5392, 0.3466, 0.056], ["Tb", 0.3192, 0.6442, 0.4081], ["B", 0.0733, 0.7537, 0.4109], ["O", 0.4143, 0.5978, 0.9311], ["B", 0.6795, 0.3387, 0.7696], ["Tb", 0.9831, 0.7493, 0.9208], ["Tb", 0.7033, 0.062, 0.6929], ["Tb", 0.2518, 0.5573, 0.8512], ["O", 0.8771, 0.0579, 0.326], ["O", 0.2735, 0.5732, 0.6416], ["O", 0.125, 0.7025, 0.5138], ["O", 0.0477, 0.3664, 0.7117]]}, "run_times": ["r²SCAN and HSE06 on the channel's crystal in our DFT code (8 atoms): 8 s on 16 vCPUs (Intel Xeon).", "melt, quench and vibrations of the glass with PET-MAD, 6 runs (100 atoms): 1,141 to 2,041 s each on 4 vCPUs (AMD EPYC, Intel Xeon).", "r²SCAN relaxation of the glass in our DFT code, 6 runs (100 atoms): 145 to 652 s each on 16 vCPUs (AMD EPYC).", "levels of the glass in our DFT code, once with HSE06 and twice with dielectric-dependent PBE0, 6 runs (100 atoms): 186 to 471 s each on 16 vCPUs (AMD EPYC, Intel Xeon).", "melt and quench of the insulator on the channel with PET-MAD, 10 runs (280 atoms): 829 to 5,136 s each on 16 vCPUs (AMD EPYC, Intel Xeon).", "r²SCAN relaxation of the stack in our DFT code, 10 runs (376 atoms): 219 to 445 s each on 16 vCPUs (AMD EPYC)."]}